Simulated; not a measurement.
{"formula": "FrNiP3O9", "space_group": "R32", "property": "refractive index and optical absorption", "method": {"name": "r²SCAN+U by independent particles, moved to HSE06's gap, without excitons, local fields, phonons or spin–orbit coupling", "program": "dft", "known_error": "We have no test on magnets, and in our tests on 54 other crystals with direct gaps over 1.2 eV, it missed the refractive index measured below the gap by 3% on average."}, "notes": ["In a magnet one shift for all transitions is crude, and those within an ion's own shell, which colour many such crystals, are missing.", "The onsets share the error of HSE06's gap. In our tests on 44 magnetic insulators of 3d metals, HSE06 missed the measured gap, mostly an edge of absorption, by 0.7 eV on average, and was usually too wide.", "The remaining notes are on the crystal's structure and ground state.", "Nearly all the compounds of Fr from which the hull is built are copies of like elements' compounds, so a missing competing phase is likelier than usual.", "In our tests on oxides of divalent Mn or Ni, the gap in r²SCAN with a U was mostly too narrow, by up to 1.8 eV.", "r²SCAN+U can choose the wrong magnetic order, or give one to a crystal that really has none."], "structure": {"cell": {"a": 10.28, "c": 7.486}, "sites": [["Fr", "3a", 0, 0, 0], ["Ni", "3b", 0, 0, 0.5], ["P", "9d", 0.5741, 0, 0], ["O", "9e", 0.6524, 0, 0.5], ["O", "18f", 0.0939, 0.9039, 0.344]], "relaxed_in": "r²SCAN+U (U = 2.4 eV on Ni)", "starting_structure": "a guess, made by putting other elements into another crystal's structure, with its cell estimated from like compounds, by learned potentials and a fit to DFT's volumes"}, "values": {"refractive_index_at_long_wavelengths": 1.56, "electronic_permittivity": 2.44, "refractive_index_at_589_nm": 1.57, "refractive_index_at_589_nm_by_polarisation": {"across c": 1.58, "along c": 1.56}, "birefringence_at_long_wavelengths": 0.02, "birefringence_at_589_nm": 0.021, "abbe_number": 73, "onset_of_direct_absorption_at_1_per_μm_eV": 6.23, "onset_above_band_gap_eV": 0.02, "onset_of_direct_absorption_at_10_per_μm_eV": 7.28, "direct_absorption_at_589_nm_per_μm": 0, "efficiency_of_an_ideal_solar_cell_0.5_μm_thick_by_direct_absorption_percent": 0.0}, "ground_state": {"method": "r²SCAN+U", "program": "dft", "energy_above_hull_meV_per_atom": 0, "magnetic_order": "antiferromagnetic"}, "notes_on_the_results": {"notes": ["Every transition is moved up by 1.15 eV, which makes the least direct gap 6.21 eV, as in HSE06. That is also its band gap.", "The transition across r²SCAN+U's least direct gap is forbidden or nearly so: its Kane energy 2|p|²/m is under 0.01 eV. No transition at that point up to 3.0 eV higher has a mean Kane energy of 1 eV.", "The polarisations' onsets lie close together: their spread, from where one reaches 1 per μm to where all do, is 0.02 eV.", "Up to 13 eV, the mean ε₂, smoothed by 0.1 eV, has peaks of 0.57 at 7.4 eV and 2.8 at 11.3 eV.", "The remaining notes are on the crystal's structure and ground state.", "The crystal's relaxation began in space group R3 with 14 atoms in the primitive cell, and ended within 0.03 Å of the higher symmetry of space group R32."]}, "run_times": {"this_property": ["HSE06 single point with band energies (28 atoms, 3×3×3 k-mesh, bands at 2 k-points, spin-polarised): 83 s on 32 vCPUs (Intel Xeon).", "r²SCAN+U single point with independent-particle optics, 2 runs (28 atoms, 108 k-points, spin-polarised): 1.9 min (1 k-point for the optics, 67 empty bands) and 51 min (103 empty bands, k·p interpolation between the k-points) on 16 vCPUs (Intel Xeon).", "Together these used 15 vCPU-hours."]}}